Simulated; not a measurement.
{"material": "Si₀.₅₉₃₇₅Ge₀.₄₀₆₂₅/Si on Si₀.₇₅Ge₀.₂₅(001)", "family": "junctions of silicon, germanium and tin", "design": {"substrate": "Si0.75Ge0.25", "face": "001", "first": "Si0.59375Ge0.40625", "second": "Si"}, "junction": "Si₀.₅₉₃₇₅Ge₀.₄₀₆₂₅/Si on Si₀.₇₅Ge₀.₂₅(001)", "substrate": "Si0.75Ge0.25", "face": "001", "method": "VASP. Each layer is strained to the substrate's lattice and relaxed in r²SCAN+rVV10. Its band edges are HSE06's, plus the shift that spin–orbit coupling gives the valence edge in r²SCAN. A superlattice of the two, relaxed in r²SCAN, lines them up. An alloy's conduction edge is the centre of its lowest unfolded valley. Its valence edge comes from the centre of its cell's three top levels, split again by the standard three-band formula, with its parents' calculated splitting under this strain and the cell's own strength of spin–orbit coupling.", "check_against_measurements": {"summary": "Against 19 measured junctions on (001), the barrier for holes missed by 0.10 eV on average, which passed narrowly. Most were measured by only one laboratory each, 17 have pure silicon as one side, and only three differ in tin, by up to 10%. The four barriers for electrons all join silicon to alloys with at most 35% germanium, so those in germanium-rich or tin alloys are unchecked, as are junctions of germanium with its tin alloys, the (110) face and the gaps.", "properties": {"barrier for holes": {"bar": "met", "least_change_taken_as_resolved": "0.2 eV"}, "barrier for electrons": {"bar": "missed, with only four measured junctions against the six needed, though those were 0.05 eV off on average", "least_change_taken_as_resolved": "0.2 eV"}}}, "limits": "The atoms are at rest and the interfaces abrupt. Each layer is taken as coherent and uniform, whether or not it could be grown so. This method's gaps are mostly too small, by up to about 0.3 eV in cubic III–V compounds, 0.5 in cubic II–VI ones and 0.9 in ZnO, so it can close a narrow gap that is really open. Against the centre of the top levels in cells of 256 atoms, in r²SCAN without spin–orbit coupling, an alloy's valence edge was mostly within 0.04 eV, but up to 0.12 too low in alloys of very unlike anions, whose highest, partly localised level lay up to 0.18 above it. The small cell also mixes the valleys, so the conduction edge can lie 0.3 eV above the cell's lowest level, and is then uncertain by about 0.1.", "definition": "A barrier is the step in energy that a carrier meets in passing from the first layer into the second, as the mean of the superlattice's two interfaces. For electrons it is the second layer's conduction edge less the first's, and for holes the first layer's valence edge less the second's.", "barriers_eV": {"HSE06": {"electrons": -0.296, "holes": 0.257}, "HSE06 with spin–orbit coupling": {"electrons": -0.296, "holes": 0.306}}, "alignment_as_calculated": "of type II, with electrons in the second layer and holes in the first, whose edges lie 0.66 eV apart", "first_layer": {"material": "Si0.59375Ge0.40625", "cell": "one special quasirandom structure of 32 atoms", "unstrained_a_by_Vegards_law_A": 5.521, "mean_strain_in_plane_percent": -0.63, "strain_along_growth_axis_percent": 0.23, "mean_tensile_stress_in_plane_GPa": -0.8, "mean_bond_lengths_A": {"Ge–Ge": 2.426, "Si–Ge": 2.39, "Si–Si": 2.352}, "band_gap_eV": {"HSE06": 1.004, "HSE06 with spin–orbit coupling": 0.951}, "HSE06_valleys_above_conduction_edge_eV": {"Δ": [0.0, 0.0, 0.05], "X": [0.12, 0.12, 0.15], "L": [0.61, 0.6, 0.62, 0.6], "Γ": [1.83]}, "splitting_of_top_two_valence_bands_from_its_parents_under_this_strain_eV": 0.048, "small_cells_own_highest_level_above_the_valence_edge_eV": 0.005, "structure_before_relaxing": {"cell_A": [[7.758, 0.0, 0.0], [0.0, 7.758, 0.0], [0.0, 0.0, 11.108]], "symbols": ["Ge", "Si", "Si", "Si", "Ge", "Ge", "Si", "Si", "Ge", "Si", "Si", "Si", "Si", "Si", "Si", "Ge", "Ge", "Si", "Ge", "Si", "Si", "Ge", "Ge", "Ge", "Si", "Si", "Si", "Ge", "Si", "Ge", "Ge", "Si"], "positions_A": [[0.0, 0.0, 0.694], [1.94, 0.0, 2.083], [1.94, 1.94, 3.471], [0.0, 1.94, 4.86], [0.0, 0.0, 6.248], [1.94, 0.0, 7.637], [1.94, 1.94, 9.025], [0.0, 1.94, 10.414], [0.0, 3.879, 0.694], [1.94, 3.879, 2.083], [1.94, 5.819, 3.471], [0.0, 5.819, 4.86], [0.0, 3.879, 6.248], [1.94, 3.879, 7.637], [1.94, 5.819, 9.025], [0.0, 5.819, 10.414], [3.879, 0.0, 0.694], [5.819, 0.0, 2.083], [5.819, 1.94, 3.471], [3.879, 1.94, 4.86], [3.879, 0.0, 6.248], [5.819, 0.0, 7.637], [5.819, 1.94, 9.025], [3.879, 1.94, 10.414], [3.879, 3.879, 0.694], [5.819, 3.879, 2.083], [5.819, 5.819, 3.471], [3.879, 5.819, 4.86], [3.879, 3.879, 6.248], [5.819, 3.879, 7.637], [5.819, 5.819, 9.025], [3.879, 5.819, 10.414]]}, "structure_after_relaxing": {"cell_A": [[7.758, 0.0, 0.0], [0.0, 7.758, 0.0], [0.0, 0.0, 11.068]], "symbols": ["Ge", "Si", "Si", "Si", "Ge", "Ge", "Si", "Si", "Ge", "Si", "Si", "Si", "Si", "Si", "Si", "Ge", "Ge", "Si", "Ge", "Si", "Si", "Ge", "Ge", "Ge", "Si", "Si", "Si", "Ge", "Si", "Ge", "Ge", "Si"], "positions_A": [[0.015, 0.026, 0.717], [1.936, 0.003, 2.131], [1.95, 1.948, 3.464], [0.032, 1.971, 4.826], [0.014, -0.007, 6.171], [1.965, -0.0, 7.629], [1.919, 1.971, 8.988], [0.029, 1.945, 10.372], [0.01, 3.854, 0.723], [1.964, 3.878, 2.105], [1.92, 5.812, 3.443], [0.009, 5.786, 4.804], [0.038, 3.886, 6.194], [1.937, 3.878, 7.6], [1.971, 5.786, 8.982], [0.033, 5.814, 10.364], [3.865, -0.031, 0.724], [5.823, -0.02, 2.1], [5.808, 1.951, 3.471], [3.846, 1.944, 4.853], [3.865, 0.025, 6.196], [5.793, 0.004, 7.576], [5.841, 1.948, 9.009], [3.848, 1.973, 10.4], [3.868, 3.907, 0.729], [5.795, 3.9, 2.075], [5.84, 5.808, 3.448], [3.872, 5.816, 4.832], [3.843, 3.855, 6.215], [5.822, 3.874, 7.546], [5.784, 5.809, 9.002], [3.845, 5.786, 10.393]]}}, "second_layer": {"material": "Si", "cell": "four atoms", "unstrained_a_by_Vegards_law_A": 5.432, "mean_strain_in_plane_percent": 0.99, "strain_along_growth_axis_percent": -0.77, "mean_tensile_stress_in_plane_GPa": 1.8, "mean_bond_lengths_A": {"Si–Si": 2.362}, "band_gap_eV": {"HSE06": 0.964, "HSE06 with spin–orbit coupling": 0.961}, "HSE06_valleys_above_conduction_edge_eV": {"Δ": [0.16, 0.16, 0.0], "X": [0.31, 0.31, 0.16], "L": [1.12, 1.12, 1.12, 1.12], "Γ": [2.22]}, "r2SCAN_splitting_of_top_two_valence_bands_eV": 0.117, "structure_before_relaxing": {"cell_A": [[3.879, 0.0, 0.0], [0.0, 3.879, 0.0], [0.0, 0.0, 5.382]], "symbols": ["Si", "Si", "Si", "Si"], "positions_A": [[0.0, 0.0, 0.673], [1.94, 0.0, 2.018], [1.94, 1.94, 3.364], [0.0, 1.94, 4.709]]}, "structure_after_relaxing": {"cell_A": [[3.879, 0.0, 0.0], [0.0, 3.879, 0.0], [0.0, 0.0, 5.39]], "symbols": ["Si", "Si", "Si", "Si"], "positions_A": [[-0.0, 0.0, 0.674], [1.94, -0.0, 2.021], [1.94, 1.94, 3.369], [0.0, 1.94, 4.716]]}}, "superlattice_before_relaxing": {"cell_A": [[7.758, 0.0, 0.0], [0.0, 7.758, 0.0], [0.0, 0.0, 32.772]], "symbols": ["Ge", "Si", "Si", "Si", "Ge", "Ge", "Si", "Si", "Ge", "Si", "Si", "Si", "Si", "Si", "Si", "Ge", "Ge", "Si", "Ge", "Si", "Si", "Ge", "Ge", "Ge", "Si", "Si", "Si", "Ge", "Si", "Ge", "Ge", "Si", "Ge", "Si", "Si", "Si", "Ge", "Si", "Si", "Si", "Ge", "Si", "Ge", "Si", "Si", "Si", "Si", "Ge", "Si", "Si", "Si", "Si", "Si", "Si", "Si", "Si", "Si", "Si", "Si", "Si", "Si", "Si", "Si", "Si", "Si", "Si", "Si", "Si", "Si", "Si", "Si", "Si", "Si", "Si", "Si", "Si", "Si", "Si", "Si", "Si", "Si", "Si", "Si", "Si", "Si", "Si", "Si", "Si", "Si", "Si", "Si", "Si", "Si", "Si", "Si", "Si"], "positions_A": [[0.015, 0.026, 0.717], [1.936, 0.003, 2.131], [1.95, 1.948, 3.464], [0.032, 1.971, 4.826], [0.014, 7.751, 6.171], [1.965, 7.758, 7.629], [1.919, 1.971, 8.988], [0.029, 1.945, 10.372], [0.01, 3.854, 0.723], [1.964, 3.878, 2.105], [1.92, 5.812, 3.443], [0.009, 5.786, 4.804], [0.038, 3.886, 6.194], [1.937, 3.878, 7.6], [1.971, 5.786, 8.982], [0.033, 5.814, 10.364], [3.865, 7.728, 0.724], [5.823, 7.739, 2.1], [5.808, 1.951, 3.471], [3.846, 1.944, 4.853], [3.865, 0.025, 6.196], [5.793, 0.004, 7.576], [5.841, 1.948, 9.009], [3.848, 1.973, 10.4], [3.868, 3.907, 0.729], [5.795, 3.9, 2.075], [5.84, 5.808, 3.448], [3.872, 5.816, 4.832], [3.843, 3.855, 6.215], [5.822, 3.874, 7.546], [5.784, 5.809, 9.002], [3.845, 5.786, 10.393], [0.015, 0.026, 11.785], [1.936, 0.003, 13.198], [1.95, 1.948, 14.532], [0.032, 1.971, 15.893], [0.01, 3.854, 11.791], [1.964, 3.878, 13.173], [1.92, 5.812, 14.511], [0.009, 5.786, 15.872], [3.865, 7.728, 11.792], [5.823, 7.739, 13.167], [5.808, 1.951, 14.538], [3.846, 1.944, 15.921], [3.868, 3.907, 11.796], [5.795, 3.9, 13.142], [5.84, 5.808, 14.516], [3.872, 5.816, 15.899], [0.0, 0.0, 17.275], [1.94, 0.0, 18.623], [1.94, 1.94, 19.97], [0.0, 1.94, 21.318], [0.0, 0.0, 22.665], [1.94, 0.0, 24.013], [1.94, 1.94, 25.36], [0.0, 1.94, 26.708], [0.0, 0.0, 28.055], [1.94, 0.0, 29.403], [1.94, 1.94, 30.75], [0.0, 1.94, 32.098], [0.0, 3.879, 17.275], [1.94, 3.879, 18.623], [1.94, 5.819, 19.97], [0.0, 5.819, 21.318], [0.0, 3.879, 22.665], [1.94, 3.879, 24.013], [1.94, 5.819, 25.36], [0.0, 5.819, 26.708], [0.0, 3.879, 28.055], [1.94, 3.879, 29.403], [1.94, 5.819, 30.75], [0.0, 5.819, 32.098], [3.879, 0.0, 17.275], [5.819, 0.0, 18.623], [5.819, 1.94, 19.97], [3.879, 1.94, 21.318], [3.879, 0.0, 22.665], [5.819, 0.0, 24.013], [5.819, 1.94, 25.36], [3.879, 1.94, 26.708], [3.879, 0.0, 28.055], [5.819, 0.0, 29.403], [5.819, 1.94, 30.75], [3.879, 1.94, 32.098], [3.879, 3.879, 17.275], [5.819, 3.879, 18.623], [5.819, 5.819, 19.97], [3.879, 5.819, 21.318], [3.879, 3.879, 22.665], [5.819, 3.879, 24.013], [5.819, 5.819, 25.36], [3.879, 5.819, 26.708], [3.879, 3.879, 28.055], [5.819, 3.879, 29.403], [5.819, 5.819, 30.75], [3.879, 5.819, 32.098]]}, "superlattice_after_relaxing": {"cell_A": [[7.758, 0.0, 0.0], [0.0, 7.758, 0.0], [0.0, 0.0, 32.772]], "symbols": ["Ge", "Si", "Si", "Si", "Ge", "Ge", "Si", "Si", "Ge", "Si", "Si", "Si", "Si", "Si", "Si", "Ge", "Ge", "Si", "Ge", "Si", "Si", "Ge", "Ge", "Ge", "Si", "Si", "Si", "Ge", "Si", "Ge", "Ge", "Si", "Ge", "Si", "Si", "Si", "Ge", "Si", "Si", "Si", "Ge", "Si", "Ge", "Si", "Si", "Si", "Si", "Ge", "Si", "Si", "Si", "Si", "Si", "Si", "Si", "Si", "Si", "Si", "Si", "Si", "Si", "Si", "Si", "Si", "Si", "Si", "Si", "Si", "Si", "Si", "Si", "Si", "Si", "Si", "Si", "Si", "Si", "Si", "Si", "Si", "Si", "Si", "Si", "Si", "Si", "Si", "Si", "Si", "Si", "Si", "Si", "Si", "Si", "Si", "Si", "Si"], "positions_A": [[-0.0, 0.001, 0.711], [1.935, 0.004, 2.114], [1.944, 1.948, 3.45], [0.036, 1.973, 4.825], [0.015, 7.749, 6.168], [1.966, 7.758, 7.63], [1.92, 1.973, 8.99], [0.032, 1.946, 10.377], [0.002, 3.878, 0.705], [1.965, 3.876, 2.083], [1.925, 5.81, 3.427], [0.013, 5.784, 4.793], [0.04, 3.888, 6.191], [1.937, 3.879, 7.599], [1.972, 5.784, 8.984], [0.035, 5.814, 10.371], [3.88, 7.754, 0.722], [5.824, 7.738, 2.113], [5.813, 1.954, 3.472], [3.842, 1.945, 4.843], [3.862, 0.027, 6.192], [5.791, 0.004, 7.575], [5.842, 1.95, 9.012], [3.847, 1.976, 10.408], [3.877, 3.882, 0.705], [5.793, 3.899, 2.072], [5.834, 5.804, 3.449], [3.867, 5.814, 4.83], [3.841, 3.853, 6.212], [5.822, 3.875, 7.545], [5.783, 5.809, 9.006], [3.843, 5.783, 10.402], [0.02, 0.028, 11.791], [1.937, 0.004, 13.214], [1.949, 1.944, 14.557], [0.021, 1.944, 15.912], [0.013, 3.853, 11.801], [1.959, 3.878, 13.198], [1.913, 5.817, 14.535], [-0.003, 5.815, 15.9], [3.86, 7.728, 11.798], [5.823, 7.739, 13.162], [5.809, 1.941, 14.539], [3.858, 1.939, 15.933], [3.865, 3.908, 11.815], [5.799, 3.901, 13.156], [5.846, 5.818, 14.516], [3.883, 5.821, 15.899], [0.002, -0.001, 17.252], [1.933, -0.001, 18.619], [1.934, 1.94, 19.967], [0.0, 1.94, 21.321], [-0.0, -0.001, 22.664], [1.94, -0.001, 24.01], [1.939, 1.939, 25.358], [-0.0, 1.938, 26.708], [-0.0, 0.001, 28.063], [1.945, 0.001, 29.406], [1.946, 1.942, 30.756], [-0.002, 1.939, 32.084], [0.001, 3.881, 17.26], [1.935, 3.881, 18.62], [1.938, 5.819, 19.968], [-0.002, 5.819, 21.315], [-0.0, 3.88, 22.664], [1.94, 3.88, 24.011], [1.94, 5.819, 25.359], [0.0, 5.82, 26.71], [0.0, 3.878, 28.054], [1.941, 3.877, 29.401], [1.944, 5.816, 30.749], [0.003, 5.819, 32.085], [3.877, 0.018, 17.286], [5.826, 0.005, 18.614], [5.825, 1.939, 19.968], [3.879, 1.939, 21.31], [3.88, -0.0, 22.66], [5.818, -0.0, 24.011], [5.819, 1.939, 25.359], [3.88, 1.939, 26.705], [3.88, -0.0, 28.053], [5.813, -0.001, 29.408], [5.813, 1.942, 30.753], [3.882, 1.96, 32.113], [3.878, 3.862, 17.284], [5.824, 3.875, 18.616], [5.821, 5.819, 19.96], [3.881, 5.819, 21.311], [3.88, 3.879, 22.66], [5.819, 3.879, 24.011], [5.819, 5.819, 25.36], [3.879, 5.819, 26.706], [3.879, 3.879, 28.053], [5.818, 3.879, 29.401], [5.815, 5.815, 30.755], [3.876, 5.797, 32.105]]}, "run_times": ["r²SCAN+rVV10 relaxation of a strained layer in VASP, 2 runs (4 to 32 atoms): 111 to 458 s each on 16 vCPUs (AMD EPYC).", "r²SCAN and HSE06 levels of a strained layer in VASP, 2 runs (4 to 32 atoms): 34 to 1,633 s each on 16 vCPUs (AMD EPYC, Intel Xeon).", "r²SCAN levels of a strained layer, without and with spin–orbit coupling, in VASP, 2 runs (4 to 32 atoms): 35 to 369 s each on 16 vCPUs (AMD EPYC, Intel Xeon).", "r²SCAN relaxation of the superlattice in VASP (96 atoms): 574 s on 60 vCPUs (AMD EPYC)."]}